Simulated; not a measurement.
{"formula": "LiFeWO4Cl", "space_group": "P2_1/m", "property": "band gap", "method": {"name": "HSE06, without phonons or spin–orbit coupling, but for the values that name the coupling", "program": "dft", "known_error": "In our tests on 44 magnetic insulators of 3d metals, HSE06 missed the measured gap, mostly an edge of absorption, by 0.7 eV on average, and was usually too wide."}, "notes": ["Whether the gap is direct is judged in the zone of the magnetic cell, which is twice as large as the crystal's primitive cell and folds its bands.", "Excitations within a partly filled d shell can absorb light far below this gap.", "That is with the moments along c, and is only an estimate, since a magnet's band edges may be other states in the two methods.", "The remaining notes are on the crystal's structure and ground state.", "r²SCAN+U can choose the wrong magnetic order, or give one to a crystal that really has none."], "structure": {"cell": {"a": 5.069, "b": 6.894, "c": 7.125, "beta": 91.98}, "sites": [["Li", "2a", 0, 0, 0], ["Fe", "2e", 0.3154, 0.25, 0.2509], ["W", "2e", 0.4999, 0.25, 0.7635], ["O", "2e", 0.2446, 0.25, 0.9312], ["O", "2e", 0.3515, 0.25, 0.538], ["O", "4f", 0.2963, 0.5393, 0.2053], ["Cl", "2e", 0.8088, 0.25, 0.2245]], "relaxed_in": "r²SCAN+U (U = 2.5 eV on Fe and 3 eV on W)", "starting_structure": "a calculated one from the Materials Project"}, "values": {"band_gap_eV": 3.44, "gap_type": "direct", "least_direct_gap_eV": 3.44, "band_gap_with_spin_orbit_eV": 3.42, "sizes_of_the_largest_moments_within_atomic_spheres_μB": {"Fe": 3.4}}, "ground_state": {"method": "r²SCAN+U", "program": "dft", "energy_above_hull_meV_per_atom": 26, "band_gap_eV": 2.95, "band_gap_with_spin_orbit_eV": 2.93, "magnetic_order": "antiferromagnetic"}, "notes_on_the_results": {"notes": ["The gap with spin–orbit coupling is HSE06's, less the 0.02 eV that the coupling takes from the gap in r²SCAN+U on this structure."]}, "run_times": {"this_property": ["HSE06 single point with band energies, 2 runs (32 atoms, 18 k-points, bands at 7 k-points, spin-polarised): 91 s to 1.8 min each on 16 vCPUs (Intel Xeon).", "PBEsol+U single point, 2 runs (32 atoms, 8 k-points, spin-polarised): 14 to 18 s each on 4 vCPUs (Intel Xeon).", "PBEsol+U search for the lowest filling of the orbitals (32 atoms, 8 k-points, spin-polarised, light settings): 2.2 min on 4 vCPUs (Intel Xeon).", "Together these used 63 vCPU-minutes."]}}